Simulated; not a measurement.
{"formula": "C6H16Br4N2Pb", "space_group": "P2_1/c", "property": "orbital make-up of the electronic states", "method": {"name": "r²SCAN+rVV10, with Löwdin's projections of the states", "program": "our DFT code", "known_error": "In our tests on 61 crystals, our DFT code and VASP agreed within 0.05 eV on a centre and 1 point on a share nine times in ten, but another choice of orbitals often changes a share by 10 to 60% of itself, and typically moves a centre by 0.1 eV, or by 0.3 for an early metal's d and 0.7 for a metal's p."}, "notes": ["Our DFT code projects the states on free atoms' orbitals, made orthogonal by Löwdin's method, and our own script averages over energy, so counts and shares are approximate.", "A shell's centre is the mean energy of the middle 80% of its filled states, over all its element's atoms, and its marks are the means around their 10% and 90% points. Its count includes its share of the bonds, so a formally empty shell has one too.", "Energies are from the valence-band top, and states are counted down to −12 eV, or −17 for Pb 6s. A shell may have gaps between its marks, so its centre is a mean and needn't be a level. Weight in a distant band can pull a mark far out, and the centre too.", "The shares of the highest filled and the lowest empty state are means over any states that are degenerate with them. Those within 0.3 eV can differ, since a flatter band nearby can outweigh that state.", "The rest of the states lies in shells that aren't named, such as most elements' outer s, or in no orbital, as between the atoms.", "These states are calculated without spin–orbit coupling, which would split Br 4p and Pb 6p.", "The remaining notes are on the crystal's structure and ground state.", "Without spin–orbit coupling, the gap in r²SCAN+rVV10 of a halide of Tl or Pb is typically about 10% too narrow.", "With spin–orbit coupling a gap in r²SCAN+rVV10 is usually too narrow, so it needn't be nearer the real one than the gap without."], "caution": "Some of these results are doubtful; see the notes after them.", "values": {"filled_shells": {"N 2p": {"electrons_per_atom": 4.0, "centre_eV": -8.68, "lower_mark_eV": -10.8, "upper_mark_eV": -5.3}, "H 1s": {"electrons_per_atom": 0.6, "centre_eV": -7.09, "lower_mark_eV": -10.8, "upper_mark_eV": -3.4}, "Pb 6s": {"electrons_per_atom": 2.0, "centre_eV": -6.61, "lower_mark_eV": -8.4, "upper_mark_eV": -0.7}, "Pb 6p": {"electrons_per_atom": 1.2, "centre_eV": -2.76, "lower_mark_eV": -3.3, "upper_mark_eV": -2.0}, "C 2p": {"electrons_per_atom": 3.0, "centre_eV": -4.96, "lower_mark_eV": -9.8, "upper_mark_eV": -2.4}, "Br 4p": {"electrons_per_atom": 5.5, "centre_eV": -1.71, "lower_mark_eV": -2.9, "upper_mark_eV": -1.0}}, "shares_within_0.3_eV_of_the_valence_band_top_percent": {"Br 4p": 73, "Pb 6s": 23, "Pb 6p": 2, "C 2p": 1, "the rest": 1}, "shares_within_0.3_eV_of_the_conduction_band_bottom_percent": {"Pb 6p": 79, "Br 4p": 7, "H 1s": 1, "the rest": 12}, "shares_of_the_highest_filled_state_percent": {"Br 4p": 73, "Pb 6s": 24, "C 2p": 1, "the rest": 1}, "shares_of_the_lowest_empty_state_percent": {"Pb 6p": 82, "Br 4p": 5, "H 1s": 1, "the rest": 12}}, "structure": {"cell": {"a": 12.069, "b": 7.738, "c": 8.389, "beta": 105.53}, "sites": [["N", "4e", 0.2146, 0.0053, 0.6688], ["H", "4e", 0.1426, 0.5479, 0.0897], ["H", "4e", 0.2023, 0.4792, 0.2853], ["H", "4e", 0.2245, 0.1288, 0.6259], ["H", "4e", 0.3055, 0.732, 0.2195], ["H", "4e", 0.3503, 0.0245, 0.4593], ["H", "4e", 0.4185, 0.6864, 0.0113], ["H", "4e", 0.4297, 0.1235, 0.7529], ["H", "4e", 0.5022, 0.5836, 0.3087], ["Pb", "2a", 0, 0, 0], ["C", "4e", 0.3164, 0.6021, 0.1785], ["C", "4e", 0.3817, 0.5731, 0.0531], ["C", "4e", 0.4305, 0.5143, 0.2295], ["Br", "4e", 0.0513, 0.6837, 0.827], ["Br", "4e", 0.2512, 0.0879, 0.0683]], "relaxed_in": "r²SCAN+rVV10", "starting_structure": "a measured one from the Crystallography Open Database"}, "ground_state": {"method": "r²SCAN+rVV10", "program": "our DFT code", "energy_above_hull_meV_per_atom": 137, "magnetic_order": "none"}, "notes_on_the_results": {"notes": ["What a shell has below the lowest energy that is counted, as in the 2s bands of N, O and F, is left out, so its count can be short. That limit may run through a band here, so the marks and centres of N 2p and H 1s may depend on it."]}, "run_times": {"this_property": ["Our DFT code, r²SCAN+rVV10 single point with density of states (58 atoms, 36 k-points, 245-point k-mesh for the density of states): 79 s on 16 vCPUs (AMD EPYC)."]}}